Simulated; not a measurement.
{"formula": "Ca2AlRhO6", "space_group": "P2_1/c", "property": "relaxed structure and formation energy", "method": {"name": "r²SCAN", "program": "dft", "known_error": "On oxides and halides in our tests, it missed measured formation enthalpies by 0.07 eV per atom and volumes by 1% on average. Its competing phases and elements may have used any of our builds. Put on one zero, their energies agreed within 0.13 meV per atom in nine of ten, but about one magnetic run in fifty ended in another state."}, "notes": ["A learned potential took the relaxation's first steps, and DFT finished it. No distortion of lower symmetry was looked for, except any that an order of spins or orbitals brings, so the crystal may be unstable against one.", "The hull is built from a list of measured and predicted phases of these elements, in the same method. Most of those were relaxed by a learned potential and then loosely by DFT, which in a few left the potential's cell as it was.", "In our tests the cohesive energies of 22 transition metals missed by 0.4 eV per atom on average, and a compound carries its elements' errors in proportion.", "The states at the Fermi level are averaged over about 0.1 eV.", "A label such as O1 counts that element's sites, in the structure's order.", "The formation energy is relative to fcc Ca, fcc Al, fcc Rh and O₂ molecules.", "Our list of phases has no other structure of this formula, so none was compared.", "Without a U, r²SCAN can turn an insulating oxide or halide with moments into a metal.", "The calculation leaves out spin–orbit coupling, which is strong on Rh, and can change or remove the moments, and with them the order and any gap.", "r²SCAN can give a metal moments that are too large, or that the real one lacks, and can choose the wrong order."], "values": {"formation_energy_eV_per_atom": -2.437, "energy_above_hull_meV_per_atom": 24, "cohesive_energy_eV_per_atom": 5.46, "band_gap_eV": 0.0, "states_at_fermi_level_per_eV_per_atom": 0.33, "unenhanced_sommerfeld_coefficient_mJ_per_K2_per_mol_of_atoms": 0.78, "density_g_per_cm3": 4.77, "volume_Å3_per_atom": 10.66, "magnetic_order": "ferromagnetic", "kind_of_order_is_decided_in_this_method": true, "net_moment_μB_per_formula_unit": 2.0, "dimensions_of_bonding": 3, "is_polar": false, "nearest_neighbours_Å": {"Al–O": 1.89, "Rh–O": 1.95, "Ca–O": 2.32}, "neighbours": {"Ca": "10 O (8 at 2.32 to 2.62 and 2 at 3.01 to 3.02 Å) [2 more O at 3.22 to 3.23 Å]", "Al": "6 O (2 at 1.89 and 4 at 1.90 Å) [AlO₆ octahedron]", "Rh": "6 O (2 at 1.95 and 4 at 1.96 Å) [RhO₆ octahedron]", "O1": "1 Al at 1.89 Å, 1 Rh at 1.95 Å (Al–O–Rh 156°) and 4 Ca (2 at 2.32 to 2.41 and 2 at 3.01 to 3.02 Å)", "O2": "1 Al at 1.90 Å, 1 Rh at 1.96 Å (Al–O–Rh 155°) and 3 Ca (1 at 2.34, 1 at 2.56 and 1 at 2.60 Å)", "O3": "1 Al at 1.90 Å, 1 Rh at 1.96 Å (Al–O–Rh 155°) and 3 Ca (1 at 2.34, 1 at 2.55 and 1 at 2.62 Å)"}, "shortest_distances_of_other_pairs_Å": {"Ca–Al": 3.08, "Ca–Rh": 3.09, "Ca–Ca": 3.7, "Al–Rh": 3.75}, "lowest_mixture_of_other_formulas": [{"formula": "Ca5Rh3O12", "space_group": "P-62m", "share_of_atoms": 0.5, "formation_energy_eV_per_atom": -2.113, "structure_is_from": "our own calculations"}, {"formula": "CaAl2O4", "space_group": "P2_1/m", "share_of_atoms": 0.35, "formation_energy_eV_per_atom": -3.327, "structure_is_from": "the Materials Project"}, {"formula": "CaRhO3", "space_group": "Cmcm", "share_of_atoms": 0.125, "formation_energy_eV_per_atom": -1.919, "structure_is_from": "the Materials Project"}, {"formula": "O2", "space_group": "C2/m", "share_of_atoms": 0.025, "formation_energy_eV_per_atom": -0.028, "structure_is_from": "the Materials Project"}], "energy_above_that_mixture_meV_per_atom": 24}, "structure": {"cell": {"a": 5.297, "b": 5.363, "c": 9.189, "beta": 125.19}, "sites": [["Ca", "4e", 0.2577, 0.0426, 0.749], ["Al", "2a", 0, 0, 0], ["Rh", "2d", 0.5, 0, 0.5], ["O", "4e", 0.1712, 0.0147, 0.2457], ["O", "4e", 0.2431, 0.7139, 0.0387], ["O", "4e", 0.3262, 0.2059, 0.0389]], "relaxed_in": "r²SCAN", "before_relaxation": {"source": "a calculated one from the Alexandria database", "space_group": "P2_1/c", "cell": {"a": 5.353, "b": 5.434, "c": 9.295, "beta": 125.13}, "sites": [["Ca", "4e", 0.2582, 0.0456, 0.7489], ["Al", "2a", 0, 0, 0], ["Rh", "2d", 0.5, 0, 0.5], ["O", "4e", 0.1655, 0.0172, 0.2441], ["O", "4e", 0.2415, 0.7131, 0.0407], ["O", "4e", 0.3295, 0.203, 0.0411]]}}, "notes_on_the_results": {"notes": ["Through its 10 O, Ca shares faces with 2 Ca, 2 Al and 2 Rh, edges with 4 Ca, 2 Al and 2 Rh, and corners with 8 Ca. Through its 6 O, Al shares faces with 4 Ca, edges with 4 Ca, and corners with 6 Rh. Through its 6 O, Rh shares faces with 4 Ca, edges with 4 Ca, and corners with 6 Al."]}, "run_times": {"relaxation_and_ground_state": ["The learned potential PET-MAD, first guess at the structure, which DFT may not use (20 atoms): 22 s on 4 vCPUs (AMD EPYC).", "r²SCAN single point (20 atoms, 48 k-points, spin-polarised): 23 s on 4 vCPUs (AMD EPYC).", "r²SCAN single point, 19 runs: from 6 s (20 atoms, 140 k-points, light settings) to 1.9 min (80 atoms, 120 k-points, spin-polarised) on 16 vCPUs, summing to 10 min.", "r²SCAN relaxation, 3 runs (spin-polarised): from 32 s (20 atoms, 200 k-points, 5 steps) to 2.7 min (80 atoms, 120 k-points, 4 steps) on 16 vCPUs (AMD EPYC), summing to 4.1 min.", "r²SCAN single point with band energies, 3 runs (20 atoms, 480 k-points, spin-polarised): from 44 s (bands at 20 k-points) to 1.9 min (bands at 311 k-points) on 16 vCPUs (AMD EPYC), summing to 4.2 min.", "Together these used 5.0 vCPU-hours."]}}